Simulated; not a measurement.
{"formula": "Ta2NiTe5", "space_group": "Cmcm", "property": "optical response and colour of a metal", "method": {"name": "r²SCAN+rVV10", "program": "dft", "known_error": "In our tests on 21 metals, its reflectance near 633 nm missed the measured one by 4 percentage points in the median, but by 19 to 28 in copper, TiN and AuAl₂, and in an earlier test by 38 in VN."}, "notes": ["The spectrum is that of independent particles, without local fields or spin–orbit coupling. The free electrons' damping isn't calculated, but taken as 0.1 eV. The transitions between bands are smeared by 0.1 eV, and their lifetimes, which would smooth peaks and dips, are left out.", "A reflectance is a flat surface's at normal incidence, and the colour is that of its mirror reflection in daylight. They and ε are means over polarisations. The film is free-standing and has that mean ε, and the sunlight is AM1.5G. The sphere is far smaller than the wavelength, and a value for a range is a mean over photon energy. The dip is the lowest clear local minimum from 390 to 750 nm, and its place is only rough.", "Local fields would change ε most for light polarised perpendicular to its layers."], "caution": "Some of these results are doubtful; see the notes after them.", "values": {"unscreened_plasma_energy_of_free_electrons_eV": null, "polarisation_of_plasmon_and_onset": "none, as they are those of the mean ε", "lowest_plasmon_eV": null, "interband_onset_eV": null, "reflectance_percent": {"450 nm": 39, "550 nm": 41, "633 nm": 40, "650 nm": 40}, "permittivity_at_633_nm": {"ε1": 8.0, "ε2": 12}, "dip_in_reflectance": {"wavelength_nm": 400, "reflectance_percent": 33}, "interband_ε2": {"0.5 eV": 11, "0.75 eV": 10, "1 eV": 15, "1.25 eV": 16, "1.5 eV": 14, "2 eV": 12, "3 eV": 7.7, "5 eV": 8.8}, "colour_CIELAB": {"L*": 70, "a*": -2, "b*": 2, "C*": 3}, "sunlight_absorbed_by_an_opaque_piece_percent": 58, "daylight_through_a_10_nm_film_percent": 35, "width_of_hyperbolic_range_eV": 0.07, "absorption_of_a_small_sphere_in_water_um2_per_um3": {"400 to 700 nm": 14, "700 to 1350 nm": 5.0}, "mean_interband_ε2_from_800_to_2500_nm": 14}, "structure": {"cell": {"a": 3.645, "b": 14.147, "c": 16.678}, "sites": [["Ni", "4c", 0, 0.2069, 0.25], ["Ta", "8f", 0, 0.2776, 0.6145], ["Te", "4c", 0, 0.8308, 0.25], ["Te", "8f", 0, 0.0815, 0.1436], ["Te", "8f", 0, 0.3531, 0.0465]], "relaxed_in": "r²SCAN+rVV10", "starting_structure": "a guess, made by putting other elements into another crystal's structure, and relaxing or resizing it with learned potentials"}, "ground_state": {"method": "r²SCAN+rVV10", "program": "dft", "energy_above_hull_meV_per_atom": 0, "magnetic_order": "none"}, "notes_on_the_results": {"notes": ["In this method it is a semimetal, whose few free carriers depend on how the Fermi level is smeared. Their plasma energy comes out about 1.0 eV (1.6 along a, 0.3 along b and 0.6 along c), which is too rough to count as a value, and the plasmon gets none either.", "Up to 8 eV, the mean ε₂ of the transitions between bands has local peaks of 16 at 1.2 eV and 11 at 4.4 eV. It is already over 1 at 0.3 eV, the lowest energy that is looked at, so no onset is given.", "At 633 nm, by axis, ε is 8.0 + 14i along a, 9.9 + 4.8i along b and 6.1 + 18i along c. Depending on the polarisation, it reflects 42% along a, 30% along b and 48% along c, a contrast of 18 points.", "The absorption of a small sphere of it in water has no strong, clear peak between 0.5 and 5 eV, but rises to 47 μm² per μm³ by 5 eV. The sphere's plasmon needs ε₁ near −3.5 and a small ε₂.", "From 0.3 eV, the lowest energy that is looked at, to 0.37 eV the crystal is hyperbolic: ε₁ is negative for one polarisation and positive for another, and in both larger in size than ε₂. The loss matters least at 0.32 eV, where ε is −59 + 48i along a, 11 + 7.8i along b and 10 + 20i along c. Its upper end is set by the negative ε₁, and just beyond it ε is −31 + 31i along a."]}, "run_times": {"this_property": ["r²SCAN+rVV10 single point with independent-particle optics (16 atoms, 160 k-points, 273 bands, k·p interpolation between the k-points): 1.9 min on 16 vCPUs (AMD EPYC)."]}}